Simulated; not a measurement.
{"material": "amorphous Si₅₈Zn₃₃Sr₉ oxide", "nominal_atomic_percent": {"O": 61.24, "Si": 22.48, "Sr": 3.49, "Zn": 12.79}, "how_its_cells_were_made": "The learned potential PET-MAD-S 1.6 cooled 6 melts of about 100 atoms (starting temperature 3600 to 4300 K) at 79 to 95 K/ps, with its pressure corrected to DFT's, to 45% of their starting temperature, and then to 300 K in a few ps. VASP, in r²SCAN+rVV10 without spin, then relaxed each glass's atoms and volume at 0 K. Springs kept the hot anions from pairing. So fast a quench leaves more disorder than a real glass has, and the composition may really crystallise or unmix.", "cell": "Number 6 of 6. One cell's values scatter about the glass's.", "atoms_in_the_cell": {"O": 63, "Si": 23, "Sr": 4, "Zn": 13}, "structure": {"method": "A learned potential's quench, last relaxed in r²SCAN+rVV10 by our DFT code.", "cubic_cell_side_angstrom": 11.368, "positions_angstrom": {"O": [[5.45, 5.85, 5.23], [3.22, 1.5, 6.68], [3.06, 2.24, 9.26], [6.88, 9.89, 9.47], [4.9, 3.2, 7.78], [6.09, 3.75, 3.92], [4.58, 5.36, 2.64], [0.31, 10.36, 5.18], [10.16, 0.67, 3.73], [3.32, 6.54, 8.82], [5.4, 1.91, 1.7], [0.55, 2.4, 9.69], [9.76, 0.15, 10.67], [5.58, 1.98, 10.13], [1.15, 8.92, 7.19], [10.63, 9.16, 0.27], [0.12, 7.69, 5.13], [2.8, 2.92, 3.23], [5.75, 6.23, 7.95], [7.01, 6.14, 3.0], [4.58, 8.04, 6.47], [2.47, 8.67, 4.89], [1.47, 4.56, 1.72], [5.0, 8.58, 3.96], [1.67, 9.14, 1.4], [9.94, 8.05, 7.6], [0.69, 7.33, 9.18], [6.4, 11.22, 0.54], [5.2, 7.31, 10.39], [2.03, 5.37, 4.26], [8.43, 8.19, 3.3], [5.58, 1.13, 5.59], [6.63, 8.24, 1.35], [2.56, 2.26, 0.36], [1.0, 11.02, 11.06], [7.87, 1.23, 4.76], [6.19, 11.26, 3.26], [0.26, 3.53, 3.76], [10.01, 4.85, 2.13], [8.77, 6.78, 0.99], [0.06, 5.3, 7.25], [7.08, 10.22, 5.57], [7.24, 3.59, 9.02], [1.32, 0.24, 3.07], [1.88, 4.43, 10.41], [5.0, 0.02, 7.99], [3.35, 11.23, 1.01], [7.9, 1.15, 8.1], [11.19, 5.72, 0.0], [3.04, 9.37, 10.55], [2.34, 6.63, 0.4], [7.22, 7.5, 6.19], [9.09, 3.13, 3.76], [8.05, 3.52, 6.59], [5.0, 4.65, 9.95], [11.09, 7.3, 2.08], [2.19, 3.84, 7.44], [4.02, 10.48, 5.72], [9.74, 3.0, 8.49], [10.02, 5.51, 4.65], [10.98, 9.83, 9.1], [8.05, 1.3, 2.14], [10.87, 9.7, 2.86]], "Si": [[10.24, 6.14, 1.22], [6.65, 0.16, 4.78], [2.3, 10.25, 0.31], [1.02, 8.95, 5.58], [4.43, 0.43, 6.57], [7.69, 7.33, 2.1], [5.66, 3.34, 9.26], [0.04, 11.01, 3.7], [11.34, 8.44, 8.27], [0.09, 8.85, 1.63], [4.03, 8.95, 5.18], [5.78, 5.33, 3.71], [1.98, 2.78, 10.34], [6.51, 0.73, 1.87], [1.73, 4.14, 3.29], [5.76, 6.87, 6.45], [1.42, 5.34, 0.33], [10.91, 10.42, 10.62], [3.31, 2.74, 7.73], [8.21, 2.73, 7.99], [8.86, 1.57, 3.51], [4.83, 6.16, 9.36], [10.2, 4.27, 3.62]], "Sr": [[8.45, 9.99, 7.65], [4.64, 9.16, 8.76], [9.05, 5.87, 7.01], [4.23, 7.55, 1.59]], "Zn": [[2.28, 7.65, 10.17], [0.23, 3.53, 8.02], [6.83, 9.43, 11.28], [2.31, 1.38, 2.07], [6.7, 2.94, 5.46], [4.57, 3.34, 2.63], [10.03, 7.47, 4.0], [10.15, 1.72, 9.85], [6.49, 0.43, 9.33], [1.71, 5.72, 8.21], [6.92, 8.6, 4.52], [4.38, 1.27, 0.09], [0.67, 5.75, 5.48]]}}, "density": {"method": "The volume that VASP's r²SCAN+rVV10 gave after the learned potential's quench.", "known_error": "It was 4% from the measured density (root mean square) in 45 oxide glasses and dense films.", "g_per_cm3": 3.23}, "thermal_conductivity": {"method": "Calculated by the harmonic theory of Allen and Feldman, in r²SCAN+rVV10 without spin, by our plane-wave PAW DFT code. That relaxed the cell's atoms again at its volume, to 0.003 eV/Å, and found its force constants by perturbation theory, at 500 eV and Γ. They were interpolated to 4×4×4 wavevectors, with the long-ranged forces of the Born charges. A mode's diffusivity sums its couplings to the others by the heat flux, and we gave that sum's delta function a Gaussian's standard deviation of 1.3 meV, which is four spacings of the lower half of the modes. The modes have Bose–Einstein statistics, and the structure is frozen at every temperature. Anharmonicity, the long free paths of sound waves, any electrons' heat and a film's interfaces are left out.", "known_error": "It usually reads low, and it failed its check on films. For about 55 bulk oxide glasses at room temperature, it gave a median 0.8 of the measured value, and 0.65 to 1.1 for eight in ten. About a quarter of those were measured as diffusivities, which we multiplied by our own heat capacities. For 19 oxide and nitride films the median was 0.8 too, but that range was 0.5 to 1.6, and it predicted the changes between one laboratory's films no better than assuming none. In–Zn and In–Ga–Zn oxides read 0.45 to 0.75, and no oxide of Hf or Zr could be checked. Other temperatures are nearly unchecked, and the cold values can be much lower still, as Si₃N₄'s was at 100 K.", "at_300_k_w_per_m_k": 0.651, "along_x_y_and_z_at_300_k_w_per_m_k": [0.658, 0.696, 0.601], "by_temperature_w_per_m_k": {"100 K": 0.374, "150 K": 0.483, "200 K": 0.557, "250 K": 0.611, "300 K": 0.651, "400 K": 0.709, "500 K": 0.745, "600 K": 0.769}}, "dielectric_response": {"method": "Perturbation theory in r²SCAN+rVV10 by our DFT code, on a shifted 2×2×2 mesh, with the ions' part from the harmonic modes at Γ. One soft mode can dominate that part in a cell.", "known_error": "These weren't themselves checked against measurements. In 356 oxide cells both constants were a median 2% above those of a method in VASP, whose static constant erred by about 25% against measured oxides. That one was 1.6 to 1.8 times too high for five of nine films with much La or Zr, and only 0.4 to 0.6 of the four highest measured constants, those of Nb₂O₅, SrTa₂O₆, LaLuO₃ and a bismuth borate.", "electronic_dielectric_constant": 2.55, "static_dielectric_constant": 6.71, "mean_born_charges_e": {"O": -1.71, "Si": 3.14, "Sr": 2.44, "Zn": 1.96}}, "run_times": ["r²SCAN+rVV10 relaxation, perturbation theory with a field and Allen–Feldman sums in our DFT code (103 atoms): 514 s on 16 vCPUs (AMD EPYC)."]}